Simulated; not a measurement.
{"material": "amorphous Zr₀.₇Si₀.₃O₁.₄₅N₀.₃₆ on GaN", "family": "amorphous insulators on GaN and silicon carbide", "design": {"channel": "GaN", "host": "Zr", "guest": "Si", "share": 0.3, "nitrogen": 0.2}, "what": "one periodic stack of amorphous Zr₀.₇Si₀.₃O₁.₄₅N₀.₃₆ and GaN(0001), with two interfaces", "formula": "Ga120Zr28H18N136O65Si12", "method": "Quenched from the melt with the learned potential PET-MAD, and partly relaxed in r²SCAN with the channel's inner planes held. The barriers use this stack's line-up, HSE06 edges for the channel, and dielectric-dependent PBE0 edges for the vibrating glass. The channel is two mirrored halves, whose backs are capped with hydrogen and face each other across a gap.", "check_against_measurements": {"summary": "Barriers for holes were compared with 18 photoemission values from three groups, mostly of simple oxides on GaN. A change of insulator within one group's values was 0.63 eV off, against 1.03 eV for predicting no change, but among the metal oxides alone it was hardly better than predicting no change. Barriers for electrons failed the same check (1.6 eV off, no better than no change), and oxynitrides, the interface's own dipole and the other properties are unchecked.", "properties": {"barrier for holes": {"bar": "missed, with an error in a change of 0.63 eV, where 0.5 was allowed and predicting no change gives 1.03", "least_change_taken_as_resolved": "0.65 eV"}}, "failed": {"barrier for electrons": "an error in a change of 1.63 eV, against a bar of 0.50 and 1.60 for predicting no change"}}, "known_limit": "Against 12 measured cases on GaN and SiC, ten of this method's conduction edges were within about 0.8 eV, as often high as low. MgO's was about 3 eV too low, and that of an oxide of Al and Ti 1.5 eV too high. So a change in the barrier for electrons between insulators was no better than predicting none.", "caveats": ["By our own rule, a cell is partly crystallised if its cations' strongest Bragg peak is over half a perfect crystal's. Glassy ones have 0.15 to 0.4 of it, and some lie between.", "The hybrid's gaps of these glasses can miss those of real films by about 2 eV either way. Silica's is 9.9 eV against a measured 8.9 (Afanas'ev and Stesmans, 2000), and MgO's barriers on GaN are 2.3 eV for holes and 0.1 for electrons, against a measured 1.2 and 2.8 (Supardan and colleagues, 2019)."], "against_photoemission": "This very pair wasn't compared. In the check's ZrO₂ on GaN, the insulator's conduction edge over the channel's valence edge is 0.32 eV below one group's measured value, and the barrier for holes is 0.75 eV above one group's measured value. Nitrogen moves the valence edge, and this design may miss by another amount.", "quench_ps": 13.8, "partly_crystallised": false, "strongest_bragg_peak_of_the_cations": 0.259, "barriers_ev": {"electrons": 1.686, "holes": -0.11}, "r2scan_gap_at_one_k_point_ev": 1.452, "largest_force_left_ev_angstrom": 0.126, "structure_from_learned_potential": {"lattice_angstrom": [[9.567, 5.524, 0.0], [-9.567, 5.524, 0.0], [0.0, 0.0, 45.323]], "sites_fractional": [["Ga", 0.9998, 0.5074, 0.6172], ["Ga", 0.1677, 0.8351, 0.62], ["Ga", 0.9989, 0.9987, 0.6182], ["Ga", 0.1679, 0.3372, 0.612], ["Ga", 0.3402, 0.6724, 0.6205], ["Ga", 0.3279, 0.1624, 0.6205], ["Ga", 0.4994, 0.4939, 0.6219], ["Ga", 0.6675, 0.8326, 0.6188], ["Ga", 0.51, 0.0082, 0.6189], ["Ga", 0.6654, 0.3306, 0.6163], ["Ga", 0.8314, 0.6667, 0.6172], ["Ga", 0.8384, 0.1707, 0.6209], ["N", 0.1717, 0.6703, 0.6051], ["N", 0.3376, 0.0, 0.6059], ["N", 0.1635, 0.1679, 0.6044], ["N", 0.3371, 0.5033, 0.6057], ["N", 0.5047, 0.8382, 0.6052], ["N", 0.4949, 0.327, 0.6052], ["N", 0.6591, 0.6628, 0.6046], ["N", 0.8333, 0.0023, 0.6054], ["N", 0.6752, 0.1697, 0.6037], ["N", 0.831, 0.4999, 0.6032], ["N", 0.0027, 0.8345, 0.6041], ["N", 0.0015, 0.3392, 0.605], ["Ga", 0.1682, 0.6681, 0.562], ["Ga", 0.3342, 0.9999, 0.5623], ["Ga", 0.1664, 0.1652, 0.5609], ["Ga", 0.3362, 0.5026, 0.5616], ["Ga", 0.501, 0.8343, 0.5621], ["Ga", 0.4988, 0.3326, 0.562], ["Ga", 0.6651, 0.6659, 0.5618], ["Ga", 0.8329, 0.0004, 0.5621], ["Ga", 0.6678, 0.1666, 0.5612], ["Ga", 0.8329, 0.5002, 0.5608], ["Ga", 0.0008, 0.8332, 0.5615], ["Ga", 0.9982, 0.3336, 0.5611], ["N", 0.0, 0.5, 0.5476], ["N", 0.1667, 0.8333, 0.5476], ["N", 0.0, 0.0, 0.5476], ["N", 0.1667, 0.3333, 0.5476], ["N", 0.3333, 0.6667, 0.5476], ["N", 0.3333, 0.1667, 0.5476], ["N", 0.5, 0.5, 0.5476], ["N", 0.6667, 0.8333, 0.5476], ["N", 0.5, 0.0, 0.5476], ["N", 0.6667, 0.3333, 0.5476], ["N", 0.8333, 0.6667, 0.5476], ["N", 0.8333, 0.1667, 0.5476], ["Ga", 0.0, 0.5, 0.5045], ["Ga", 0.1667, 0.8333, 0.5045], ["Ga", 0.0, 0.0, 0.5045], ["Ga", 0.1667, 0.3333, 0.5045], ["Ga", 0.3333, 0.6667, 0.5045], ["Ga", 0.3333, 0.1667, 0.5045], ["Ga", 0.5, 0.5, 0.5045], ["Ga", 0.6667, 0.8333, 0.5045], ["Ga", 0.5, 0.0, 0.5045], ["Ga", 0.6667, 0.3333, 0.5045], ["Ga", 0.8333, 0.6667, 0.5045], ["Ga", 0.8333, 0.1667, 0.5045], ["N", 0.1667, 0.6667, 0.4903], ["N", 0.3333, 1.0, 0.4903], ["N", 0.1667, 0.1667, 0.4903], ["N", 0.3333, 0.5, 0.4903], ["N", 0.5, 0.8333, 0.4903], ["N", 0.5, 0.3333, 0.4903], ["N", 0.6667, 0.6667, 0.4903], ["N", 0.8333, 1.0, 0.4903], ["N", 0.6667, 0.1667, 0.4903], ["N", 0.8333, 0.5, 0.4903], ["N", 0.0, 0.8333, 0.4903], ["N", 1.0, 0.3333, 0.4903], ["Ga", 0.1667, 0.6667, 0.4472], ["Ga", 0.3333, 1.0, 0.4472], ["Ga", 0.1667, 0.1667, 0.4472], ["Ga", 0.3333, 0.5, 0.4472], ["Ga", 0.5, 0.8333, 0.4472], ["Ga", 0.5, 0.3333, 0.4472], ["Ga", 0.6667, 0.6667, 0.4472], ["Ga", 0.8333, 1.0, 0.4472], ["Ga", 0.6667, 0.1667, 0.4472], ["Ga", 0.8333, 0.5, 0.4472], ["Ga", 0.0, 0.8333, 0.4472], ["Ga", 1.0, 0.3333, 0.4472], ["N", 0.0, 0.5, 0.433], ["N", 0.1667, 0.8333, 0.433], ["N", 0.0, 0.0, 0.433], ["N", 0.1667, 0.3333, 0.433], ["N", 0.3333, 0.6667, 0.433], ["N", 0.3333, 0.1667, 0.433], ["N", 0.5, 0.5, 0.433], ["N", 0.6667, 0.8333, 0.433], ["N", 0.5, 0.0, 0.433], ["N", 0.6667, 0.3333, 0.433], ["N", 0.8333, 0.6667, 0.433], ["N", 0.8333, 0.1667, 0.433], ["Ga", 0.0, 0.5, 0.3898], ["Ga", 0.1667, 0.8333, 0.3898], ["Ga", 0.0, 0.0, 0.3898], ["Ga", 0.1667, 0.3333, 0.3898], ["Ga", 0.3333, 0.6667, 0.3898], ["Ga", 0.3333, 0.1667, 0.3898], ["Ga", 0.5, 0.5, 0.3898], ["Ga", 0.6667, 0.8333, 0.3898], ["Ga", 0.5, 0.0, 0.3898], ["Ga", 0.6667, 0.3333, 0.3898], ["Ga", 0.8333, 0.6667, 0.3898], ["Ga", 0.8333, 0.1667, 0.3898], ["N", 0.1667, 0.6667, 0.3757], ["N", 0.3333, 1.0, 0.3757], ["N", 0.1667, 0.1667, 0.3757], ["N", 0.3333, 0.5, 0.3757], ["N", 0.5, 0.8333, 0.3757], ["N", 0.5, 0.3333, 0.3757], ["N", 0.6667, 0.6667, 0.3757], ["N", 0.8333, 1.0, 0.3757], ["N", 0.6667, 0.1667, 0.3757], ["N", 0.8333, 0.5, 0.3757], ["N", 0.0, 0.8333, 0.3757], ["N", 1.0, 0.3333, 0.3757], ["H", 0.3333, 1.0, 0.3532], ["H", 0.1667, 0.1667, 0.3532], ["H", 0.3333, 0.5, 0.3532], ["H", 0.5, 0.8333, 0.3532], ["H", 0.6667, 0.6667, 0.3532], ["H", 0.6667, 0.1667, 0.3532], ["H", 0.8333, 0.5, 0.3532], ["H", 0.0, 0.8333, 0.3532], ["H", 1.0, 0.3333, 0.3532], ["Ga", 0.9954, 0.4957, 0.9949], ["Ga", 0.1639, 0.838, 0.9986], ["Ga", 0.9957, 0.9986, 0.001], ["Ga", 0.1685, 0.3388, 0.9995], ["Ga", 0.3314, 0.6677, 0.0004], ["Ga", 0.3357, 0.1697, 0.0011], ["Ga", 0.4966, 0.5034, 0.0029], ["Ga", 0.6664, 0.8356, 0.0075], ["Ga", 0.4976, 0.003, 0.9977], ["Ga", 0.6685, 0.3404, 0.0009], ["Ga", 0.841, 0.6703, 0.0012], ["Ga", 0.8291, 0.1669, 1.0], ["N", 0.1613, 0.6672, 0.0114], ["N", 0.3324, 0.0012, 0.014], ["N", 0.1659, 0.1688, 0.0124], ["N", 0.3296, 0.5018, 0.0163], ["N", 0.4991, 0.8371, 0.0141], ["N", 0.5002, 0.336, 0.0156], ["N", 0.6704, 0.6695, 0.014], ["N", 0.8315, 0.0037, 0.0155], ["N", 0.6642, 0.1697, 0.0132], ["N", 0.8362, 0.5014, 0.0145], ["N", 0.0021, 0.8375, 0.0157], ["N", 0.9986, 0.3324, 0.0129], ["Ga", 0.1644, 0.6661, 0.0558], ["Ga", 0.3329, 0.9997, 0.057], ["Ga", 0.167, 0.1677, 0.0568], ["Ga", 0.3322, 0.4998, 0.0582], ["Ga", 0.4979, 0.8339, 0.0579], ["Ga", 0.5003, 0.333, 0.058], ["Ga", 0.6677, 0.6656, 0.0582], ["Ga", 0.8348, 0.0022, 0.0586], ["Ga", 0.6661, 0.1669, 0.0568], ["Ga", 0.8346, 0.4996, 0.0571], ["Ga", 0.0012, 0.8339, 0.0578], ["Ga", 0.0003, 0.3343, 0.0564], ["N", 0.0, 0.5, 0.0714], ["N", 0.1667, 0.8333, 0.0714], ["N", 0.0, 0.0, 0.0714], ["N", 0.1667, 0.3333, 0.0714], ["N", 0.3333, 0.6667, 0.0714], ["N", 0.3333, 0.1667, 0.0714], ["N", 0.5, 0.5, 0.0714], ["N", 0.6667, 0.8333, 0.0714], ["N", 0.5, 0.0, 0.0714], ["N", 0.6667, 0.3333, 0.0714], ["N", 0.8333, 0.6667, 0.0714], ["N", 0.8333, 0.1667, 0.0714], ["Ga", 0.0, 0.5, 0.1146], ["Ga", 0.1667, 0.8333, 0.1146], ["Ga", 0.0, 0.0, 0.1146], ["Ga", 0.1667, 0.3333, 0.1146], ["Ga", 0.3333, 0.6667, 0.1146], ["Ga", 0.3333, 0.1667, 0.1146], ["Ga", 0.5, 0.5, 0.1146], ["Ga", 0.6667, 0.8333, 0.1146], ["Ga", 0.5, 0.0, 0.1146], ["Ga", 0.6667, 0.3333, 0.1146], ["Ga", 0.8333, 0.6667, 0.1146], ["Ga", 0.8333, 0.1667, 0.1146], ["N", 0.1667, 0.6667, 0.1287], ["N", 0.3333, 1.0, 0.1287], ["N", 0.1667, 0.1667, 0.1287], ["N", 0.3333, 0.5, 0.1287], ["N", 0.5, 0.8333, 0.1287], ["N", 0.5, 0.3333, 0.1287], ["N", 0.6667, 0.6667, 0.1287], ["N", 0.8333, 1.0, 0.1287], ["N", 0.6667, 0.1667, 0.1287], ["N", 0.8333, 0.5, 0.1287], ["N", 0.0, 0.8333, 0.1287], ["N", 1.0, 0.3333, 0.1287], ["Ga", 0.1667, 0.6667, 0.1719], ["Ga", 0.3333, 1.0, 0.1719], ["Ga", 0.1667, 0.1667, 0.1719], ["Ga", 0.3333, 0.5, 0.1719], ["Ga", 0.5, 0.8333, 0.1719], ["Ga", 0.5, 0.3333, 0.1719], ["Ga", 0.6667, 0.6667, 0.1719], ["Ga", 0.8333, 1.0, 0.1719], ["Ga", 0.6667, 0.1667, 0.1719], ["Ga", 0.8333, 0.5, 0.1719], ["Ga", 0.0, 0.8333, 0.1719], ["Ga", 1.0, 0.3333, 0.1719], ["N", 0.0, 0.5, 0.186], ["N", 0.1667, 0.8333, 0.186], ["N", 0.0, 0.0, 0.186], ["N", 0.1667, 0.3333, 0.186], ["N", 0.3333, 0.6667, 0.186], ["N", 0.3333, 0.1667, 0.186], ["N", 0.5, 0.5, 0.186], ["N", 0.6667, 0.8333, 0.186], ["N", 0.5, 0.0, 0.186], ["N", 0.6667, 0.3333, 0.186], ["N", 0.8333, 0.6667, 0.186], ["N", 0.8333, 0.1667, 0.186], ["Ga", 0.0, 0.5, 0.2292], ["Ga", 0.1667, 0.8333, 0.2292], ["Ga", 0.0, 0.0, 0.2292], ["Ga", 0.1667, 0.3333, 0.2292], ["Ga", 0.3333, 0.6667, 0.2292], ["Ga", 0.3333, 0.1667, 0.2292], ["Ga", 0.5, 0.5, 0.2292], ["Ga", 0.6667, 0.8333, 0.2292], ["Ga", 0.5, 0.0, 0.2292], ["Ga", 0.6667, 0.3333, 0.2292], ["Ga", 0.8333, 0.6667, 0.2292], ["Ga", 0.8333, 0.1667, 0.2292], ["N", 0.1667, 0.6667, 0.2433], ["N", 0.3333, 1.0, 0.2433], ["N", 0.1667, 0.1667, 0.2433], ["N", 0.3333, 0.5, 0.2433], ["N", 0.5, 0.8333, 0.2433], ["N", 0.5, 0.3333, 0.2433], ["N", 0.6667, 0.6667, 0.2433], ["N", 0.8333, 1.0, 0.2433], ["N", 0.6667, 0.1667, 0.2433], ["N", 0.8333, 0.5, 0.2433], ["N", 0.0, 0.8333, 0.2433], ["N", 1.0, 0.3333, 0.2433], ["H", 0.3333, 1.0, 0.2658], ["H", 0.1667, 0.1667, 0.2658], ["H", 0.3333, 0.5, 0.2658], ["H", 0.5, 0.8333, 0.2658], ["H", 0.6667, 0.6667, 0.2658], ["H", 0.6667, 0.1667, 0.2658], ["H", 0.8333, 0.5, 0.2658], ["H", 0.0, 0.8333, 0.2658], ["H", 1.0, 0.3333, 0.2658], ["Zr", 0.4581, 0.0365, 0.8585], ["Zr", 0.444, 0.7114, 0.8361], ["O", 0.4799, 0.0866, 0.8125], ["N", 0.2491, 0.1284, 0.7162], ["O", 0.2461, 0.1003, 0.6563], ["O", 0.6184, 0.8599, 0.9177], ["O", 0.3592, 0.287, 0.8193], ["O", 0.266, 0.5549, 0.7699], ["O", 0.995, 0.1214, 0.9148], ["O", 0.6463, 0.06, 0.7085], ["N", 0.7586, 0.4239, 0.8909], ["Zr", 0.9709, 0.8489, 0.9326], ["O", 0.3617, 0.8834, 0.7], ["Zr", 0.7593, 0.0213, 0.7455], ["N", 0.8003, 0.316, 0.7017], ["O", 0.9445, 0.9528, 0.9629], ["Zr", 0.5201, 0.2676, 0.7877], ["O", 0.1465, 0.8631, 0.7296], ["O", 0.6851, 0.8326, 0.6617], ["O", 0.892, 0.6766, 0.9622], ["O", 0.5704, 0.2114, 0.7504], ["O", 0.6559, 0.3824, 0.9604], ["Si", 0.8176, 0.6755, 0.7266], ["O", 0.7326, 0.4392, 0.78], ["O", 0.6634, 0.7744, 0.8609], ["Zr", 0.3291, 0.4337, 0.7928], ["O", 0.9124, 0.3231, 0.8223], ["Si", 0.5911, 0.3056, 0.8942], ["Zr", 0.2641, 0.906, 0.7959], ["N", 0.8238, 0.7926, 0.8158], ["Zr", 0.3897, 0.047, 0.729], ["Zr", 0.8194, 0.506, 0.6799], ["Zr", 0.593, 0.6825, 0.902], ["O", 0.2998, 0.666, 0.8701], ["O", 0.5747, 0.819, 0.7293], ["Zr", 0.8698, 0.3521, 0.8658], ["O", 0.3186, 0.0971, 0.7718], ["O", 0.9546, 0.2019, 0.7198], ["Si", 0.4719, 0.3737, 0.8448], ["Zr", 0.3333, 0.0081, 0.9329], ["N", 0.9259, 0.6018, 0.7254], ["N", 0.4861, 0.0012, 0.9565], ["O", 0.6792, 0.1922, 0.8507], ["O", 0.7755, 0.1811, 0.7709], ["O", 0.3774, 0.198, 0.9591], ["O", 0.6752, 0.5327, 0.7134], ["Si", 0.3399, 0.5103, 0.9471], ["O", 0.2463, 0.8991, 0.842], ["O", 0.6307, 0.929, 0.7832], ["N", 0.3422, 0.4538, 0.7184], ["O", 0.9505, 0.9491, 0.8692], ["Zr", 0.4472, 0.7589, 0.7666], ["N", 0.915, 0.9927, 0.7631], ["Si", 0.0897, 0.7008, 0.7416], ["O", 0.149, 0.8196, 0.6617], ["Zr", 0.4445, 0.3726, 0.7009], ["Zr", 0.242, 0.4383, 0.8747], ["O", 0.5772, 0.0452, 0.6584], ["O", 0.0865, 0.4271, 0.6908], ["O", 0.1059, 0.7014, 0.7778], ["Zr", 0.8043, 0.3624, 0.7493], ["O", 0.6845, 0.3217, 0.6568], ["O", 0.0299, 0.5762, 0.8452], ["O", 0.8104, 0.1379, 0.9591], ["Zr", 0.6513, 0.0457, 0.9285], ["O", 0.1667, 0.8851, 0.9583], ["O", 0.8879, 0.198, 0.6603], ["N", 0.3735, 0.5315, 0.9109], ["O", 0.9982, 0.4294, 0.7641], ["N", 0.3606, 0.698, 0.6615], ["N", 0.2349, 0.4788, 0.8278], ["N", 0.4696, 0.4837, 0.9621], ["O", 0.4783, 0.2559, 0.8658], ["O", 0.0264, 0.6955, 0.9076], ["O", 0.1833, 0.3702, 0.9573], ["O", 0.5062, 0.1926, 0.6959], ["Zr", 0.1615, 0.4207, 0.7335], ["O", 0.3834, 0.9029, 0.7606], ["Si", 0.072, 0.0847, 0.8891], ["O", 0.4951, 0.4253, 0.7717], ["O", 0.7711, 0.7033, 0.916], ["Si", 0.9103, 0.8659, 0.7842], ["Si", 0.6421, 0.1836, 0.684], ["O", 0.3487, 0.6486, 0.9614], ["Zr", 0.9766, 0.2854, 0.9311], ["N", 0.8044, 0.6624, 0.6576], ["Si", 0.5017, 0.3593, 0.9501], ["Zr", 0.7155, 0.1014, 0.8141], ["Zr", 0.8627, 0.5299, 0.9308], ["Si", 0.8187, 0.8102, 0.6721], ["O", 0.6196, 0.4408, 0.8271], ["N", 0.8736, 0.8256, 0.7072], ["O", 0.5384, 0.9224, 0.8463], ["Zr", 0.1631, 0.7347, 0.8732], ["O", 0.3374, 0.7621, 0.8076], ["O", 0.4643, 0.4346, 0.6602], ["O", 0.1777, 0.2284, 0.8724], ["N", 0.5112, 0.6441, 0.7989], ["O", 0.3328, 0.9084, 0.895], ["O", 0.4592, 0.498, 0.8604], ["Zr", 0.1246, 0.967, 0.6862], ["Si", 0.9328, 0.2822, 0.6912], ["Zr", 0.0836, 0.5104, 0.8059], ["O", 0.815, 0.7152, 0.7625], ["O", 0.9937, 0.5431, 0.6573], ["Zr", 0.5241, 0.8636, 0.6874], ["O", 0.9605, 0.9539, 0.6583], ["N", 0.9568, 0.4455, 0.9541], ["Zr", 0.6692, 0.5931, 0.7962], ["O", 0.1876, 0.6422, 0.7264], ["O", 0.5109, 0.3648, 0.9147], ["O", 0.0787, 0.9229, 0.7879], ["O", 0.1727, 0.2812, 0.7668], ["O", 0.5407, 0.1429, 0.9045], ["Si", 0.8176, 0.8861, 0.8454], ["O", 0.807, 0.2066, 0.9034], ["Zr", 0.1892, 0.6698, 0.6812], ["O", 0.8213, 0.0267, 0.8336], ["O", 0.0526, 0.4047, 0.8914], ["O", 0.1462, 0.0074, 0.9073], ["Zr", 0.1377, 0.0936, 0.7553]]}, "structure_after_r2scan": {"lattice_angstrom": [[9.567, 5.524, 0.0], [-9.567, 5.524, 0.0], [0.0, 0.0, 45.323]], "sites_fractional": [["Ga", 0.9996, 0.5072, 0.6179], ["Ga", 0.1673, 0.835, 0.6203], ["Ga", 0.9989, 0.9982, 0.6187], ["Ga", 0.1677, 0.3366, 0.6129], ["Ga", 0.3398, 0.6718, 0.6208], ["Ga", 0.3278, 0.1626, 0.6208], ["Ga", 0.4983, 0.4927, 0.6224], ["Ga", 0.6674, 0.8321, 0.6192], ["Ga", 0.5099, 0.0076, 0.6192], ["Ga", 0.6653, 0.33, 0.6167], ["Ga", 0.8307, 0.6663, 0.6175], ["Ga", 0.8383, 0.17, 0.621], ["N", 0.171, 0.6702, 0.6052], ["N", 0.3376, 1.0, 0.6061], ["N", 0.1628, 0.1673, 0.6045], ["N", 0.3367, 0.5025, 0.6058], ["N", 0.5051, 0.8381, 0.6053], ["N", 0.4954, 0.327, 0.6053], ["N", 0.6584, 0.6623, 0.6048], ["N", 0.8334, 0.0017, 0.6055], ["N", 0.6751, 0.1693, 0.6038], ["N", 0.831, 0.4996, 0.6035], ["N", 0.0025, 0.8344, 0.6042], ["N", 0.0014, 0.3391, 0.6051], ["Ga", 0.1679, 0.668, 0.5623], ["Ga", 0.3341, 0.9997, 0.5627], ["Ga", 0.1662, 0.1654, 0.5612], ["Ga", 0.3361, 0.5024, 0.5619], ["Ga", 0.5011, 0.8344, 0.5623], ["Ga", 0.4989, 0.3327, 0.5623], ["Ga", 0.6648, 0.6658, 0.5621], ["Ga", 0.8329, 0.0002, 0.5623], ["Ga", 0.6678, 0.1666, 0.5615], ["Ga", 0.8329, 0.5002, 0.5612], ["Ga", 0.0008, 0.8332, 0.5617], ["Ga", 0.9984, 0.3338, 0.5614], ["N", 0.0, 0.5, 0.5476], ["N", 0.1667, 0.8333, 0.5476], ["N", 0.0, 0.0, 0.5476], ["N", 0.1667, 0.3333, 0.5476], ["N", 0.3333, 0.6667, 0.5476], ["N", 0.3333, 0.1667, 0.5476], ["N", 0.5, 0.5, 0.5476], ["N", 0.6667, 0.8333, 0.5476], ["N", 0.5, 0.0, 0.5476], ["N", 0.6667, 0.3333, 0.5476], ["N", 0.8333, 0.6667, 0.5476], ["N", 0.8333, 0.1667, 0.5476], ["Ga", 0.0, 0.5, 0.5045], ["Ga", 0.1667, 0.8333, 0.5045], ["Ga", 0.0, 0.0, 0.5045], ["Ga", 0.1667, 0.3333, 0.5045], ["Ga", 0.3333, 0.6667, 0.5045], ["Ga", 0.3333, 0.1667, 0.5045], ["Ga", 0.5, 0.5, 0.5045], ["Ga", 0.6667, 0.8333, 0.5045], ["Ga", 0.5, 0.0, 0.5045], ["Ga", 0.6667, 0.3333, 0.5045], ["Ga", 0.8333, 0.6667, 0.5045], ["Ga", 0.8333, 0.1667, 0.5045], ["N", 0.1667, 0.6667, 0.4903], ["N", 0.3333, 1.0, 0.4903], ["N", 0.1667, 0.1667, 0.4903], ["N", 0.3333, 0.5, 0.4903], ["N", 0.5, 0.8333, 0.4903], ["N", 0.5, 0.3333, 0.4903], ["N", 0.6667, 0.6667, 0.4903], ["N", 0.8333, 1.0, 0.4903], ["N", 0.6667, 0.1667, 0.4903], ["N", 0.8333, 0.5, 0.4903], ["N", 0.0, 0.8333, 0.4903], ["N", 1.0, 0.3333, 0.4903], ["Ga", 0.1667, 0.6667, 0.4472], ["Ga", 0.3333, 1.0, 0.4472], ["Ga", 0.1667, 0.1667, 0.4472], ["Ga", 0.3333, 0.5, 0.4472], ["Ga", 0.5, 0.8333, 0.4472], ["Ga", 0.5, 0.3333, 0.4472], ["Ga", 0.6667, 0.6667, 0.4472], ["Ga", 0.8333, 1.0, 0.4472], ["Ga", 0.6667, 0.1667, 0.4472], ["Ga", 0.8333, 0.5, 0.4472], ["Ga", 0.0, 0.8333, 0.4472], ["Ga", 1.0, 0.3333, 0.4472], ["N", 0.0, 0.5, 0.433], ["N", 0.1667, 0.8333, 0.433], ["N", 0.0, 0.0, 0.433], ["N", 0.1667, 0.3333, 0.433], ["N", 0.3333, 0.6667, 0.433], ["N", 0.3333, 0.1667, 0.433], ["N", 0.5, 0.5, 0.433], ["N", 0.6667, 0.8333, 0.433], ["N", 0.5, 0.0, 0.433], ["N", 0.6667, 0.3333, 0.433], ["N", 0.8333, 0.6667, 0.433], ["N", 0.8333, 0.1667, 0.433], ["Ga", 0.0, 0.5, 0.3898], ["Ga", 0.1667, 0.8333, 0.3898], ["Ga", 0.0, 0.0, 0.3898], ["Ga", 0.1667, 0.3333, 0.3898], ["Ga", 0.3333, 0.6667, 0.3898], ["Ga", 0.3333, 0.1667, 0.3898], ["Ga", 0.5, 0.5, 0.3898], ["Ga", 0.6667, 0.8333, 0.3898], ["Ga", 0.5, 0.0, 0.3898], ["Ga", 0.6667, 0.3333, 0.3898], ["Ga", 0.8333, 0.6667, 0.3898], ["Ga", 0.8333, 0.1667, 0.3898], ["N", 0.1667, 0.6667, 0.3757], ["N", 0.3333, 1.0, 0.3757], ["N", 0.1667, 0.1667, 0.3757], ["N", 0.3333, 0.5, 0.3757], ["N", 0.5, 0.8333, 0.3757], ["N", 0.5, 0.3333, 0.3757], ["N", 0.6667, 0.6667, 0.3757], ["N", 0.8333, 1.0, 0.3757], ["N", 0.6667, 0.1667, 0.3757], ["N", 0.8333, 0.5, 0.3757], ["N", 0.0, 0.8333, 0.3757], ["N", 1.0, 0.3333, 0.3757], ["H", 0.3333, 1.0, 0.3532], ["H", 0.1667, 0.1667, 0.3532], ["H", 0.3333, 0.5, 0.3532], ["H", 0.5, 0.8333, 0.3532], ["H", 0.6667, 0.6667, 0.3532], ["H", 0.6667, 0.1667, 0.3532], ["H", 0.8333, 0.5, 0.3532], ["H", 0.0, 0.8333, 0.3532], ["H", 1.0, 0.3333, 0.3532], ["Ga", 0.9945, 0.4921, 0.9945], ["Ga", 0.1636, 0.8353, 0.9985], ["Ga", 0.9948, 0.9947, 0.0007], ["Ga", 0.1681, 0.336, 0.9994], ["Ga", 0.3309, 0.6647, 0.0001], ["Ga", 0.3357, 0.1671, 0.0005], ["Ga", 0.4964, 0.5006, 0.0024], ["Ga", 0.6674, 0.8339, 0.0065], ["Ga", 0.4978, 0.0, 0.9973], ["Ga", 0.6682, 0.3382, 0.0009], ["Ga", 0.8417, 0.6677, 0.0009], ["Ga", 0.8287, 0.1643, 0.9996], ["N", 0.1613, 0.6647, 0.0115], ["N", 0.3327, 0.9994, 0.0138], ["N", 0.1657, 0.1658, 0.0122], ["N", 0.3298, 0.4991, 0.0162], ["N", 0.4992, 0.8338, 0.014], ["N", 0.4996, 0.3334, 0.0155], ["N", 0.6706, 0.6673, 0.0138], ["N", 0.8319, 0.0017, 0.0155], ["N", 0.6642, 0.1677, 0.0132], ["N", 0.8361, 0.4989, 0.0145], ["N", 0.0021, 0.8347, 0.0158], ["N", 0.9985, 0.3295, 0.013], ["Ga", 0.1642, 0.6658, 0.0556], ["Ga", 0.333, 0.9995, 0.0567], ["Ga", 0.167, 0.1672, 0.0565], ["Ga", 0.3321, 0.4996, 0.058], ["Ga", 0.4981, 0.8337, 0.0575], ["Ga", 0.5001, 0.3327, 0.0578], ["Ga", 0.6678, 0.6656, 0.0579], ["Ga", 0.8346, 0.002, 0.0583], ["Ga", 0.666, 0.1667, 0.0566], ["Ga", 0.8347, 0.4994, 0.057], ["Ga", 0.0011, 0.8336, 0.0578], ["Ga", 0.0001, 0.3339, 0.0562], ["N", 0.0, 0.5, 0.0714], ["N", 0.1667, 0.8333, 0.0714], ["N", 0.0, 0.0, 0.0714], ["N", 0.1667, 0.3333, 0.0714], ["N", 0.3333, 0.6667, 0.0714], ["N", 0.3333, 0.1667, 0.0714], ["N", 0.5, 0.5, 0.0714], ["N", 0.6667, 0.8333, 0.0714], ["N", 0.5, 0.0, 0.0714], ["N", 0.6667, 0.3333, 0.0714], ["N", 0.8333, 0.6667, 0.0714], ["N", 0.8333, 0.1667, 0.0714], ["Ga", 0.0, 0.5, 0.1146], ["Ga", 0.1667, 0.8333, 0.1146], ["Ga", 0.0, 0.0, 0.1146], ["Ga", 0.1667, 0.3333, 0.1146], ["Ga", 0.3333, 0.6667, 0.1146], ["Ga", 0.3333, 0.1667, 0.1146], ["Ga", 0.5, 0.5, 0.1146], ["Ga", 0.6667, 0.8333, 0.1146], ["Ga", 0.5, 0.0, 0.1146], ["Ga", 0.6667, 0.3333, 0.1146], ["Ga", 0.8333, 0.6667, 0.1146], ["Ga", 0.8333, 0.1667, 0.1146], ["N", 0.1667, 0.6667, 0.1287], ["N", 0.3333, 1.0, 0.1287], ["N", 0.1667, 0.1667, 0.1287], ["N", 0.3333, 0.5, 0.1287], ["N", 0.5, 0.8333, 0.1287], ["N", 0.5, 0.3333, 0.1287], ["N", 0.6667, 0.6667, 0.1287], ["N", 0.8333, 1.0, 0.1287], ["N", 0.6667, 0.1667, 0.1287], ["N", 0.8333, 0.5, 0.1287], ["N", 0.0, 0.8333, 0.1287], ["N", 1.0, 0.3333, 0.1287], ["Ga", 0.1667, 0.6667, 0.1719], ["Ga", 0.3333, 1.0, 0.1719], ["Ga", 0.1667, 0.1667, 0.1719], ["Ga", 0.3333, 0.5, 0.1719], ["Ga", 0.5, 0.8333, 0.1719], ["Ga", 0.5, 0.3333, 0.1719], ["Ga", 0.6667, 0.6667, 0.1719], ["Ga", 0.8333, 1.0, 0.1719], ["Ga", 0.6667, 0.1667, 0.1719], ["Ga", 0.8333, 0.5, 0.1719], ["Ga", 0.0, 0.8333, 0.1719], ["Ga", 1.0, 0.3333, 0.1719], ["N", 0.0, 0.5, 0.186], ["N", 0.1667, 0.8333, 0.186], ["N", 0.0, 0.0, 0.186], ["N", 0.1667, 0.3333, 0.186], ["N", 0.3333, 0.6667, 0.186], ["N", 0.3333, 0.1667, 0.186], ["N", 0.5, 0.5, 0.186], ["N", 0.6667, 0.8333, 0.186], ["N", 0.5, 0.0, 0.186], ["N", 0.6667, 0.3333, 0.186], ["N", 0.8333, 0.6667, 0.186], ["N", 0.8333, 0.1667, 0.186], ["Ga", 0.0, 0.5, 0.2292], ["Ga", 0.1667, 0.8333, 0.2292], ["Ga", 0.0, 0.0, 0.2292], ["Ga", 0.1667, 0.3333, 0.2292], ["Ga", 0.3333, 0.6667, 0.2292], ["Ga", 0.3333, 0.1667, 0.2292], ["Ga", 0.5, 0.5, 0.2292], ["Ga", 0.6667, 0.8333, 0.2292], ["Ga", 0.5, 0.0, 0.2292], ["Ga", 0.6667, 0.3333, 0.2292], ["Ga", 0.8333, 0.6667, 0.2292], ["Ga", 0.8333, 0.1667, 0.2292], ["N", 0.1667, 0.6667, 0.2433], ["N", 0.3333, 1.0, 0.2433], ["N", 0.1667, 0.1667, 0.2433], ["N", 0.3333, 0.5, 0.2433], ["N", 0.5, 0.8333, 0.2433], ["N", 0.5, 0.3333, 0.2433], ["N", 0.6667, 0.6667, 0.2433], ["N", 0.8333, 1.0, 0.2433], ["N", 0.6667, 0.1667, 0.2433], ["N", 0.8333, 0.5, 0.2433], ["N", 0.0, 0.8333, 0.2433], ["N", 1.0, 0.3333, 0.2433], ["H", 0.3333, 1.0, 0.2658], ["H", 0.1667, 0.1667, 0.2658], ["H", 0.3333, 0.5, 0.2658], ["H", 0.5, 0.8333, 0.2658], ["H", 0.6667, 0.6667, 0.2658], ["H", 0.6667, 0.1667, 0.2658], ["H", 0.8333, 0.5, 0.2658], ["H", 0.0, 0.8333, 0.2658], ["H", 1.0, 0.3333, 0.2658], ["Zr", 0.46, 0.0305, 0.8585], ["Zr", 0.4475, 0.7066, 0.8365], ["O", 0.478, 0.08, 0.8128], ["N", 0.2514, 0.1295, 0.7164], ["O", 0.2463, 0.1022, 0.6565], ["O", 0.6201, 0.8473, 0.919], ["O", 0.3608, 0.2832, 0.8193], ["O", 0.2654, 0.5516, 0.7706], ["O", 0.9997, 0.1148, 0.9157], ["O", 0.6441, 0.0572, 0.7087], ["N", 0.7621, 0.4156, 0.891], ["Zr", 0.9708, 0.8419, 0.9324], ["O", 0.3623, 0.8796, 0.7003], ["Zr", 0.7627, 0.0159, 0.7457], ["N", 0.7997, 0.313, 0.7016], ["O", 0.9389, 0.9411, 0.9632], ["Zr", 0.521, 0.262, 0.7881], ["O", 0.1477, 0.8616, 0.7295], ["O", 0.6847, 0.8314, 0.6618], ["O", 0.8957, 0.6708, 0.9625], ["O", 0.5724, 0.2074, 0.7506], ["O", 0.6559, 0.3788, 0.9607], ["Si", 0.8186, 0.6741, 0.727], ["O", 0.7353, 0.4343, 0.7803], ["O", 0.6644, 0.7671, 0.8616], ["Zr", 0.3318, 0.43, 0.7921], ["O", 0.9152, 0.3149, 0.8225], ["Si", 0.5937, 0.2995, 0.894], ["Zr", 0.2666, 0.9017, 0.7961], ["N", 0.8268, 0.786, 0.8166], ["Zr", 0.3922, 0.044, 0.7295], ["Zr", 0.8169, 0.5038, 0.6805], ["Zr", 0.5927, 0.6699, 0.9023], ["O", 0.3028, 0.6599, 0.8703], ["O", 0.5769, 0.8172, 0.7294], ["Zr", 0.8728, 0.3429, 0.8657], ["O", 0.3206, 0.0935, 0.7717], ["O", 0.9507, 0.1954, 0.7198], ["Si", 0.4731, 0.3683, 0.8449], ["Zr", 0.3345, 0.0005, 0.9327], ["N", 0.9269, 0.6009, 0.7254], ["N", 0.4884, 0.9955, 0.9563], ["O", 0.6812, 0.187, 0.8506], ["O", 0.7769, 0.1753, 0.7712], ["O", 0.3784, 0.1939, 0.9588], ["O", 0.6773, 0.5311, 0.7134], ["Si", 0.3378, 0.5036, 0.9467], ["O", 0.2478, 0.8901, 0.8423], ["O", 0.6342, 0.924, 0.7835], ["N", 0.3443, 0.4549, 0.7195], ["O", 0.9494, 0.939, 0.8707], ["Zr", 0.4506, 0.756, 0.7673], ["N", 0.9178, 0.9902, 0.7643], ["Si", 0.0905, 0.699, 0.7417], ["O", 0.1511, 0.8207, 0.6617], ["Zr", 0.4362, 0.3655, 0.7014], ["Zr", 0.2422, 0.4298, 0.8743], ["O", 0.5767, 0.0427, 0.6585], ["O", 0.0847, 0.4222, 0.6912], ["O", 0.107, 0.6984, 0.7779], ["Zr", 0.8041, 0.3554, 0.7499], ["O", 0.6837, 0.3201, 0.657], ["O", 0.0319, 0.5675, 0.8457], ["O", 0.8098, 0.1287, 0.9591], ["Zr", 0.6525, 0.0352, 0.9281], ["O", 0.168, 0.8814, 0.9585], ["O", 0.8882, 0.1951, 0.6602], ["N", 0.3721, 0.5233, 0.9108], ["O", 0.9986, 0.4245, 0.7642], ["N", 0.359, 0.6966, 0.6616], ["N", 0.2381, 0.4743, 0.8279], ["N", 0.4699, 0.4797, 0.9617], ["O", 0.4804, 0.2505, 0.8659], ["O", 0.0285, 0.6895, 0.908], ["O", 0.182, 0.3624, 0.9574], ["O", 0.5047, 0.1886, 0.696], ["Zr", 0.1607, 0.4183, 0.7339], ["O", 0.384, 0.8982, 0.7607], ["Si", 0.0739, 0.077, 0.8894], ["O", 0.4977, 0.4198, 0.772], ["O", 0.7722, 0.6915, 0.9165], ["Si", 0.9128, 0.8624, 0.7852], ["Si", 0.6414, 0.181, 0.6842], ["O", 0.3431, 0.6402, 0.9612], ["Zr", 0.9777, 0.2775, 0.9311], ["N", 0.8044, 0.6607, 0.6578], ["Si", 0.5027, 0.3552, 0.9498], ["Zr", 0.721, 0.0955, 0.8146], ["Zr", 0.8643, 0.5253, 0.9306], ["Si", 0.8181, 0.8084, 0.6726], ["O", 0.6207, 0.4351, 0.8272], ["N", 0.8709, 0.8243, 0.7077], ["O", 0.5424, 0.9183, 0.8469], ["Zr", 0.1653, 0.7272, 0.8733], ["O", 0.3447, 0.7603, 0.8077], ["O", 0.4591, 0.4302, 0.6604], ["O", 0.178, 0.219, 0.8722], ["N", 0.513, 0.638, 0.799], ["O", 0.3354, 0.9015, 0.8953], ["O", 0.461, 0.4922, 0.8609], ["Zr", 0.126, 0.9679, 0.6864], ["Si", 0.931, 0.2778, 0.6914], ["Zr", 0.0858, 0.5035, 0.8061], ["O", 0.817, 0.7128, 0.7629], ["O", 0.9936, 0.5436, 0.6577], ["Zr", 0.5252, 0.8613, 0.6879], ["O", 0.9602, 0.9518, 0.6587], ["N", 0.9547, 0.4367, 0.9542], ["Zr", 0.6728, 0.5879, 0.7964], ["O", 0.187, 0.6392, 0.7265], ["O", 0.5162, 0.3625, 0.9144], ["O", 0.081, 0.9195, 0.7883], ["O", 0.1711, 0.2776, 0.7668], ["O", 0.5422, 0.1372, 0.9046], ["Si", 0.8188, 0.8779, 0.8463], ["O", 0.8087, 0.1946, 0.9031], ["Zr", 0.189, 0.6697, 0.6817], ["O", 0.8247, 0.0197, 0.8345], ["O", 0.0541, 0.3948, 0.892], ["O", 0.1481, 0.9999, 0.9076], ["Zr", 0.1392, 0.0907, 0.756]]}, "definitions": "The barrier for holes is the channel's valence edge less the insulator's, and that for electrons is the insulator's conduction edge less the channel's. By our own rule, the glass's valence edge passes over one filled level for every 20 anions, which in oxides usually puts it 0.2 to 0.7 eV under the highest, and with nitrogen can put it further. Its conduction edge passes over up to as many empty levels that are spread over fewer than ten atoms.", "run_times": ["r²SCAN and HSE06 on the channel's crystal (4 atoms): 11 s on 16 vCPUs (Intel Xeon).", "melt, quench and vibrations of the glass with PET-MAD, 6 runs (104 atoms): 2,156 to 2,627 s each on 4 vCPUs (AMD EPYC).", "r²SCAN relaxation of the glass in the DFT code, 6 runs (104 atoms): 199 to 451 s each on 16 vCPUs (AMD EPYC, Intel Xeon).", "levels of the glass in the DFT code, once with HSE06 and twice with dielectric-dependent PBE0, 6 runs (104 atoms): 193 to 361 s each on 16 vCPUs (AMD EPYC, Intel Xeon).", "melt and quench of the insulator on the channel with PET-MAD, 10 runs (289 atoms): 654 to 1,839 s each on 16 vCPUs (AMD EPYC, Intel Xeon).", "r²SCAN relaxation of the stack in the DFT code, 10 runs (379 atoms): 376 to 595 s each on 16 vCPUs (AMD EPYC, Intel Xeon)."]}